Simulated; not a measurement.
{"formula": "LiCu3TiS4", "space_group": "P-43m", "property": "relaxed structure and ground state", "method": {"name": "revPBE+D3", "program": "dft", "in_general": "The crystal is relaxed with density functional theory in a plane-wave PAW code, using revPBE+D3, with spin. That is revPBE, a GGA functional, with the D3(BJ) correction for dispersion forces. DFT starts from a learned potential's guess (PET-MAD or PET-OMat) where that lies near the starting structure, and from the starting structure too where the guess goes far. A few collinear magnetic orders are tried wherever a moment survives, and the relaxation keeps the starting symmetry unless such an order lowers it. All this is at 0 K, for perfectly ordered crystals, without zero-point energy, spin–orbit coupling or a Hubbard U."}, "structure": {"cell": {"a": 5.353}, "sites": [["Li", "1a", 0, 0, 0], ["Cu", "3c", 0, 0.5, 0.5], ["Ti", "1b", 0.5, 0.5, 0.5], ["S", "4e", 0.2543, 0.2543, 0.2543]], "relaxed_in": "revPBE+D3", "starting_structure": "a calculated one, made by putting other elements into a structure from the Materials Project or the Crystallography Open Database and relaxing it with the learned potential PET-OMat", "before_relaxation": {"space_group": "P-43m", "cell": {"a": 5.496}, "sites": [["Li", "1a", 0, 0, 0], ["Cu", "3c", 0, 0.5, 0.5], ["Ti", "1b", 0.5, 0.5, 0.5], ["S", "4e", 0.2599, 0.2599, 0.2599]]}}, "values": {"volume_Å3_per_atom": 17.04, "density_g_per_cm3": 4.05, "formation_energy_eV_per_atom": -0.778, "band_gap_eV": 1.56, "least_direct_gap_eV": 1.89, "magnetic_order": "none"}, "notes_on_the_results": {"notes": ["Relaxed LiCu₃TiS₄: space group P-43m, 9 atoms in the primitive cell, 17.04 Å³ per atom, 4.05 g/cm³", "Neighbours: Li has 4 S at 2.36 Å [LiS₄ tetrahedron]. Cu has 4 S at 2.30 Å and 2 Ti at 2.68 Å [CuS₄ tetrahedron]. Ti has 4 S at 2.28 Å and 6 Cu at 2.68 Å [TiS₄ tetrahedron]. S has 1 Ti at 2.28 Å, 3 Cu at 2.30 Å and 1 Li at 2.36 Å. The shortest Li–Cu distance is 3.79 Å and Cu–Cu 3.79 Å.", "Formation energy: −0.778 eV per atom, from bcc Li (space group Im-3m), fcc Cu (space group Fm-3m), ω-Ti (space group P6/mmm; revPBE+D3 puts this form 19 meV per atom lower than hcp Ti) and orthorhombic S₈ (space group Fddd).", "Magnetism: no moments survive from a start with parallel spins.", "Band gap (revPBE+D3): 1.56 eV, indirect, from R to X. The least direct gap is 1.89 eV, at a point near k = (0.13, 0.13, 0). Here k is in the reciprocal axes of the conventional cell."]}, "run_times": {"this_calculation": ["The learned potential PET-MAD, first guess at the structure, which DFT may not use (9 atoms): 12 s on 4 vCPUs (AMD EPYC).", "revPBE+D3 single point, 2 runs (9 atoms): 9 s (256 k-points) and 11 s (54 k-points, spin-polarised) on 4 vCPUs (Intel Xeon).", "revPBE+D3 relaxation (9 atoms, 54 k-points, 5 steps): 12 s on 4 vCPUs (Intel Xeon).", "revPBE+D3 single point with band energies, 3 runs (9 atoms, 54 k-points): from 5 s (bands at 7 k-points) to 11 s (bands at 29 k-points) on 4 vCPUs (Intel Xeon), summing to 27 s.", "s-dftd3, D3 dispersion energies at several volumes (9 atoms): 1 s on 4 vCPUs (Intel Xeon).", "Together these used 4.8 vCPU-minutes."]}}